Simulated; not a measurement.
{"formula": "C20H24", "space_group": "R-3", "property": "band gap", "method": {"name": "HSE06, without phonons or spin–orbit coupling, but for the values that name the coupling", "program": "dft", "known_error": "In our tests on crystals of molecules or rare-gas atoms, HSE06's gap was 2 to 4.6 eV narrower than our G₀W₀'s and 3.8 narrower than one measured band gap, though 0.3 above one edge of absorption."}, "notes": ["Coordinates of k are in the reciprocal axes of the conventional cell."], "values": {"band_gap_eV": 5.38, "gap_type": "indirect, but nearly direct", "valence_top_at": "zone-boundary point k = (0.5, 0, 0.5)", "conduction_bottom_at": "Γ", "least_direct_gap_eV": 5.4, "least_direct_gap_at": "zone-boundary point k = (0, 1, 0.5)", "band_gap_with_spin_orbit_eV": 5.38}, "structure": {"cell": {"a": 15.611, "c": 5.456}, "sites": [["C", "6c", 0, 0, 0.1393], ["C", "18f", 0.0034, 0.4518, 0.289], ["C", "18f", 0.0728, 0.5979, 0.5426], ["C", "18f", 0.076, 0.5495, 0.3315], ["H", "18f", 0.0058, 0.414, 0.1248], ["H", "18f", -0.0074, 0.7885, 0.9104], ["H", "18f", 0.0245, 0.9505, 0.2114], ["H", "18f", 0.0785, 0.8801, 0.5321]], "relaxed_in": "r²SCAN+rVV10", "starting_structure": "a measured one from the Crystallography Open Database"}, "ground_state": {"method": "r²SCAN+rVV10", "program": "dft", "energy_above_hull_meV_per_atom": 116, "band_gap_eV": 4.62, "magnetic_order": "none"}, "notes_on_the_results": {"notes": ["Spin–orbit coupling doesn't change the gap in r²SCAN on this structure, and so is taken not to change HSE06's.", "The remaining notes are on the crystal's structure and ground state.", "Its volume ends 7% smaller than in the measured structure from which it began. The calculation leaves out thermal and zero-point expansion."]}, "run_times": {"this_property": ["HSE06 single point (44 atoms, 16 k-points): 10 s on 16 vCPUs (Intel Xeon).", "r²SCAN single point (44 atoms, 28 k-points): 5 s on 4 vCPUs (AMD EPYC).", "r²SCAN single point (44 atoms, 112 k-points): 4 s on 16 vCPUs (AMD EPYC).", "r²SCAN single point with band energies, 2 runs (44 atoms, 28 k-points): 4 s (bands at 15 k-points) and 7 s (bands at 33 k-points) on 16 vCPUs (Intel Xeon).", "r²SCAN+SOC single point with band energies (44 atoms, 28 k-points, with a search for the band edges over many further k-points): 14 s on 16 vCPUs (Intel Xeon).", "Together these used 11 vCPU-minutes.", "Of these, the runs added for a study of the band edges with spin–orbit coupling (methods run: r²SCAN, r²SCAN+SOC) used 8.1 vCPU-minutes.", "A calculation may also rest on runs that weren't added for it."]}}